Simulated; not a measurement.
{"formula": "Co2TiGa", "space_group": "P4/mmm", "property": "relaxed structure and formation energy", "method": {"name": "r²SCAN", "program": "dft", "known_error": "On magnetic metals in our tests, it missed measured formation enthalpies by 0.08 eV per atom and volumes by 2% on average. Its competing phases and elements may have used any of our builds. Put on one zero, their energies agreed within 0.13 meV per atom in nine of ten, but about one magnetic run in fifty ended in another state."}, "notes": ["A learned potential took the relaxation's first steps, and DFT finished it. No distortion of lower symmetry was looked for, except any that an order of spins or orbitals brings, so the crystal may be unstable against one.", "In our tests the cohesive energies of 22 transition metals missed by 0.4 eV per atom on average, and a compound carries its elements' errors in proportion.", "The states at the Fermi level are averaged over about 0.1 eV.", "r²SCAN puts the magnetic metals Cr, Fe and Co too low in energy beside many of their compounds, so one that has been made can seem unstable, most of all where that element is among its competing phases. In our tests, the formation energies of CoSb, Co₂P, Zr₂Co, HfCo₂, FeGe, FeSi and Cr₃Si lay about 0.1 to 0.2 eV per atom above measured ones, but those of Pt's alloys with Cr or Fe (CrPt₃, FePt, FePt₃ and Fe₃Pt) lay about as far below.", "r²SCAN can give a metal moments that are too large, or that the real one lacks, and can choose the wrong order."], "structure": {"cell": {"a": 4.069, "c": 2.969}, "sites": [["Co", "2e", 0, 0.5, 0.5], ["Ti", "1a", 0, 0, 0], ["Ga", "1c", 0.5, 0.5, 0]], "relaxed_in": "r²SCAN", "before_relaxation": {"source": "a calculated one from the Open Quantum Materials Database", "space_group": "P4/mmm", "cell": {"a": 3.951, "c": 3.164}, "sites": [["Co", "2e", 0, 0.5, 0.5], ["Ti", "1a", 0, 0, 0], ["Ga", "1c", 0.5, 0.5, 0]]}}, "values": {"formation_energy_eV_per_atom": -0.382, "energy_above_hull_meV_per_atom": 127, "cohesive_energy_eV_per_atom": 4.63, "band_gap_eV": 0.0, "states_at_fermi_level_per_eV_per_atom": 0.27, "unenhanced_sommerfeld_coefficient_mJ_per_K2_per_mol_of_atoms": 0.64, "density_g_per_cm3": 7.95, "volume_Å3_per_atom": 12.29, "magnetic_order": "ferromagnetic", "kind_of_order_is_decided_in_this_method": true, "net_moment_μB_per_formula_unit": 1.01, "dimensions_of_bonding": 3, "is_polar": false, "nearest_neighbours_Å": {"Co–Ga": 2.52, "Co–Ti": 2.52}, "neighbours": {"Co": "4 Ti at 2.52 Å, 4 Ga at 2.52 Å and 4 Co at 2.88 Å", "Ti": "8 Co at 2.52 Å, 4 Ga at 2.88 Å and 2 Ti at 2.97 Å", "Ga": "8 Co at 2.52 Å and 4 Ti at 2.88 Å"}, "shortest_distances_of_other_pairs_Å": {"Ga–Ga": 2.97}, "lowest_mixture_of_other_formulas": [{"formula": "TiCo3Ga2", "space_group": "P-3m1", "share_of_atoms": 0.5, "formation_energy_eV_per_atom": -0.394, "structure_is_from": "Alexandria"}, {"formula": "Ti2Co3Ga", "space_group": "P-3m1", "share_of_atoms": 0.5, "formation_energy_eV_per_atom": -0.47, "structure_is_from": "Alexandria"}], "energy_above_that_mixture_meV_per_atom": 50}, "measured": ["Measured on Co2TiGa (Fm-3m): formation enthalpy -216.8 kJ/mol, or -0.5617 eV/atom (powder, 298 K, high-temperature direct synthesis calorimetry).", "Measured on Co2TiGa (Fm-3m): formation enthalpy -216.8 kJ/mol (powder, 298 K, high-temperature direct synthesis calorimetry).", "Measured on Co2TiGa (Fm-3m): formation enthalpy -217 kJ/mol (give or take 0.027, at 298 K, by direct synthesis calorimetry).", "Measured on Co2TiGa (Fm-3m): saturation moment per atom 0.188 μB (at 4.2 or 5 K).", "Measured on Co2TiGa (L2_1, Fm-3m): saturation moment per atom 0.2 μB.", "Measured on TiGaCo2 (Fm-3m): volume 12.47 Å³/atom (diffraction).", "Measured on TiGaCo2 (Fm-3m): volume 12.50 Å³/atom (diffraction)."], "notes_on_the_results": {"notes": ["The hull is built from a list of measured and predicted phases of these elements, in the same method. Most of those were relaxed by a learned potential and then loosely by DFT, which in a few left the potential's cell as it was. Where a further search of such a phase's structure and magnetic order ended lower and lowers the hull, that result counts.", "The formation energy is relative to ferromagnetic fcc Co (lower in r²SCAN than its usual form), ω-Ti (lower in r²SCAN than its usual form) and α-Ga.", "The crystal lies 127 meV per atom above another structure of this formula, a measured one (COD 1525031) in space group Fm-3m. That structure has a formation energy of −0.509 eV per atom and 12.3 Å³ per atom, and is listed with 4 atoms in its primitive cell. On its own mesh of k-points, that structure's gap is zero in r²SCAN.", "Its electrons could fill whole bands, but these overlap the next by at least 1.82 eV."]}, "run_times": {"relaxation_and_ground_state": ["The learned potential PET-OMat, first guess at the structure, which DFT may not use (4 atoms): 16 s on 4 vCPUs (AMD EPYC).", "r²SCAN single point (4 atoms, 160 k-points, spin-polarised): 14 s on 4 vCPUs (Intel Xeon).", "r²SCAN relaxation, 2 runs (4 atoms, spin-polarised): 20 s (784 k-points, 4 steps) and 22 s (768 k-points, 6 steps) on 4 vCPUs (Intel Xeon).", "r²SCAN relaxation, 5 runs (spin-polarised): from 11 s (4 atoms, 4,312 k-points, 4 steps) to 36 s (8 atoms, 2,048 k-points, 4 steps) on 16 vCPUs, summing to 2.1 min.", "r²SCAN single point, 9 runs (light settings): from 9 s (4 atoms, 576 k-points) to 28 s (8 atoms, 288 k-points, spin-polarised) on 4 vCPUs (Intel Xeon), summing to 2.6 min.", "r²SCAN single point, 2 runs (8 atoms, 2,048 k-points, spin-polarised): 18 to 28 s each on 16 vCPUs (Intel Xeon).", "r²SCAN single point with band energies (4 atoms, 4,096 k-points, bands at 373 k-points, spin-polarised): 14 s on 16 vCPUs (Intel Xeon).", "r²SCAN single point with band energies (4 atoms, 4,096 k-points, bands at 19 k-points, spin-polarised): 30 s on 4 vCPUs (Intel Xeon).", "Together these used 67 vCPU-minutes."]}}